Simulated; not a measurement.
{"formula": "Ga2O3", "space_group": "C2/m", "property": "point defect", "of": {"defect": "interstitial Zn"}, "method": {"name": "HSE06 supercell at one k-point, with the atoms relaxed from where r²SCAN left them after a search in PBEsol, and corrected for its size, with r²SCAN's changes of energy in a larger supercell of 160 atoms", "program": "VASP 6.6.1, with our DFT code for the band gap and the permittivities, and pydefect 0.10.1 for the correction", "known_error": "This sort of defect wasn't checked systematically, but donors' levels deeper than 0.1 eV were 0.3 eV from measured ones on average, and anion vacancies' 0.5 eV; those tests had no larger supercell and no relaxation in the hybrid. This method failed a later check on impurities of many sorts, though it would have passed without the cases in Ge. It missed 11 of 52 measured levels, and we allowed at most a fifth. With each missed one put at a band edge, it was off by 17% of the gap on average, and a guess of mid-gap by 24%. That leaves out 54 more, which it hadn't settled or hadn't been run for. Of the 33 in hosts other than Ge it missed 2, and was off by 9%, against that guess's 24%."}, "notes": ["Charges from +2 to 0 were calculated, in a supercell of 80 atoms whose images lie 9.5 Å apart. There, at one mean-value k-point, away from Γ, VASP relaxed 21 defect structures with PBEsol, and then, with r²SCAN, the best at each charge that the defect held. A relaxation stops, often at its first step in the second functional, once it is predicted to gain under 4 meV more in the first or 8 meV in the second, and that gain is counted. One that runs out of steps may have up to 50 meV left. The size correction (after Kumagai and Oba) uses a static permittivity of 10.0 to 12.4 by axis.", "Only its likeliest places were calculated, so a lower one may have been missed. Only the nearest neighbours are listed, so longer bonds may be left out.", "The remaining notes are on the crystal's structure and ground state.", "The gap in r²SCAN is typically 20 to 30% too narrow, by our tests."], "caution": "Some of these results are doubtful; see the notes after them.", "values": {"host_band_gap_eV": 4.21, "stable_charges": [2, 1, 0], "further_charges_may_be_stable": true, "transition_levels": [{"charges": "+2/+1", "above_valence_band_eV": 4.09, "below_conduction_band_eV": 0.12, "kind": "shallow donor"}, {"charges": "+1/0", "above_valence_band_eV": 4.18, "below_conduction_band_eV": 0.03, "kind": "shallow donor"}]}, "structure": {"cell": {"a": 12.255, "b": 3.039, "c": 5.808, "beta": 103.81}, "sites": [["Ga", "4i", 0.0905, 0, 0.2948], ["Ga", "4i", 0.3413, 0, 0.1855], ["O", "4i", 0.1642, 0, 0.6092], ["O", "4i", 0.1733, 0, 0.0635], ["O", "4i", 0.4963, 0, 0.7562]], "relaxed_in": "r²SCAN", "starting_structure": "a measured one from the Crystallography Open Database"}, "ground_state": {"method": "r²SCAN", "program": "our DFT code", "energy_above_hull_meV_per_atom": 0, "magnetic_order": "none"}, "notes_on_the_results": {"notes": ["VASP then relaxed the perfect cell and two of the defect's structures in HSE06, on the same lattice. The perfect cell's atoms moved by up to 0.01 Å, which gained 0.03 eV, and the defect's structures were given the same moves beforehand. The valence-band top is the perfect cell's highest level, moved by r²SCAN's step from its k-point to the true top. The gap of 4.21 eV is HSE06's by our DFT code on r²SCAN's structure, plus the 0.03 eV by which relaxing widened it at the cell's k-point.", "With r²SCAN, VASP also relaxed the states that are stable or nearly so in a larger supercell, of 160 atoms whose images lie 12.2 Å apart, and corrected them likewise. That changed their energies by +0.09 eV at +2. HSE06 wasn't run in that cell, and its energies at those charges are given the same changes.", "As the Fermi level rises through the gap, the defect's charge goes from +2 to +1, then 0. (+2/+1) is shallow: no deeper state of its electron was found, and a hydrogen-like model with a calculated band mass of 0.26 free-electron masses binds it by roughly 0.12 eV. (+1/0) is shallow: no deeper state of its electron was found, and a hydrogen-like model with a calculated band mass of 0.26 free-electron masses binds it by roughly 0.03 eV. No negative state was found to be stable in the gap.", "Counting from the valence-band top, the study from r²SCAN's energies, in HSE06's gap of 4.18 eV on r²SCAN's structure, has (+2/+1) shallow, about 0.12 eV from the conduction-band bottom by a hydrogen-like model; (+1/0) shallow, about 0.03 eV from the conduction-band bottom by a hydrogen-like model.", "At a charge of +2, it has 4 O at 1.84 to 2.07 Å.", "The defect's own relaxation in HSE06 gained 0.03 eV at +2 and 0.19 eV at +1.", "No run was made at a negative charge, since the search stops where PBEsol shows no level of the defect's own for more electrons, so such a state isn't ruled out.", "A shallow level's depth isn't the hybrid's own, since the model takes its mass and permittivity from the study in r²SCAN. HSE06 often makes so wide a gap too narrow, by a few tenths of an eV or, in the widest, by over 2 eV, so levels may lie further from one edge or both than is given, and one just inside the true gap may be missed.", "The functionals r²SCAN and HSE06 agree that this defect can turn positive (a donor level), and that it is stable at a charge of +2, +1 and 0. A level counts here however deep it is, and needn't dope the crystal. Further charges may be stable in each. The defect has no settled list of charges in DD-RSH-CAM. Of the levels that can be compared, (+2/+1) differs most: r²SCAN and HSE06 make it shallow by the same hydrogen-like model, and differ by under 1% of the gap. Levels that aren't settled in DD-RSH-CAM are left out of this comparison, and the functionals may differ more on those. These results aren't independent: each hybrid starts from r²SCAN's structures and spins and tries no other charge, and r²SCAN takes HSE06's band edges.", "Across a series of dopants between the atoms in this crystal, r²SCAN, HSE06 and DD-RSH-CAM mostly agree on the trend of the levels that all three give as values. Among 9 dopants, 30 pairs of those levels have the same charges and lie at least 5% of the gap apart in some functional, and all three put 28 of these pairs in the same order. That leaves out any level that one of them doesn't settle, on which they may agree less. On whether a dopant can turn positive, negative, both or neither anywhere in the gap, they agree for 9 of the 9 whose stable charges all three give."]}, "run_times": {"this_property": ["Our DFT code, r²SCAN single point (10 atoms, 96 k-points): 14 s on 4 vCPUs (Intel Xeon).", "Our DFT code, HSE06 single point with band energies (10 atoms, 72 k-points, bands at 5 k-points): 32 s on 16 vCPUs (Intel Xeon).", "Our DFT code, r²SCAN single point with band energies (10 atoms, 200 k-points, bands at 4 k-points): 5 s on 4 vCPUs (Intel Xeon).", "Our DFT code, r²SCAN DFPT Γ-point phonons, permittivity and Born charges with their ground state (10 atoms, 96 k-points, further k-points of its own for the field's response): 20 s on 16 vCPUs (Intel Xeon).", "pydefect, finite-size charge corrections, 16 runs: 2 to 3 s each on 4 vCPUs (AMD EPYC), summing to 36 s.", "Its runs, timed or not, include those on the perfect crystal, and the semilocal search for the defect's structures."]}}